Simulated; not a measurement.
{"formula": "Cd(BF4)F", "space_group": "C2/c", "property": "refractive index and optical absorption", "method": {"name": "r²SCAN by independent particles, moved to HSE06's gap, without excitons, local fields, phonons or spin–orbit coupling", "program": "dft", "known_error": "In our tests on 54 crystals with direct gaps over 1.2 eV, it missed the refractive index measured below the gap by 3% on average, while Abbe numbers were about a quarter too high, and absorption near the edge was often only half the measured."}, "notes": ["The onsets rest on HSE06's gap, which is too narrow in such halides, and leave out excitons, which lower a real edge and so take back part of that error. In our tests on five, that gap lay from 1.5 eV under the measured edge of absorption to 0.3 above it.", "The remaining notes are on the crystal's structure and ground state.", "The gap of a halide in r²SCAN is typically 25 to 35% too narrow, by our tests."], "values": {"refractive_index_at_long_wavelengths": 1.39, "electronic_permittivity": 1.93, "refractive_index_at_589_nm": 1.39, "refractive_index_at_589_nm_by_polarisation": {"along b": 1.38, "perpendicular to the bc plane": 1.38, "along c": 1.41}, "birefringence_at_long_wavelengths": 0.026, "birefringence_at_589_nm": 0.028, "abbe_number": 96, "onset_of_direct_absorption_at_1_per_μm_eV": 7.62, "onset_above_band_gap_eV": 0.95, "onset_of_direct_absorption_at_10_per_μm_eV": 8.57, "direct_absorption_at_589_nm_per_μm": 0, "efficiency_of_an_ideal_solar_cell_0.5_μm_thick_by_direct_absorption_percent": 0.0}, "structure": {"cell": {"a": 7.99, "b": 7.319, "c": 7.918, "beta": 120.42}, "sites": [["Cd", "4a", 0, 0, 0], ["B", "4e", 0, 0.4082, 0.25], ["F", "4e", 0, 0.9098, 0.25], ["F", "8f", 0.0219, 0.2977, 0.4053], ["F", "8f", 0.1642, 0.4815, 0.8158]], "relaxed_in": "r²SCAN", "starting_structure": "a calculated one from the Alexandria database"}, "ground_state": {"method": "r²SCAN", "program": "dft", "energy_above_hull_meV_per_atom": 47, "magnetic_order": "none"}, "notes_on_the_results": {"notes": ["Every transition is moved up by 1.40 eV, which makes the least direct gap 6.67 eV, as in HSE06. That is also its band gap.", "The transition across r²SCAN's least direct gap, at Γ, is forbidden or nearly so: its Kane energy 2|p|²/m is under 0.01 eV. The first transition at that point whose mean Kane energy is 1 eV or more lies 1.98 eV higher.", "Direct absorption that is under 1 per μm, but can still matter in a thick piece, begins at the least direct gap of 6.67 eV.", "Some polarisation reaches 1 per μm at 7.54 eV, and at 8.11 eV all of them do, a spread of 0.57 eV. The first polarisation lies nearly perpendicular to the bc plane and the last at 4° from c, 89° apart.", "Up to 14 eV, the mean ε₂, smoothed by 0.1 eV, has peaks of 1.3 at 9.3 eV and 1.3 at 13.4 eV."]}, "run_times": {"this_property": ["HSE06 single point with band energies (14 atoms, 32 k-points, bands at 2 k-points): 13 s on 16 vCPUs (AMD EPYC).", "r²SCAN single point with independent-particle optics (14 atoms, 75 k-points, 101 bands, k·p interpolation between the k-points): 29 s on 4 vCPUs (AMD EPYC).", "r²SCAN single point with independent-particle optics (14 atoms, 75 k-points, 1 k-point for the optics, 28 empty bands): 16 s on 4 vCPUs (Intel Xeon).", "Together these used 6.5 vCPU-minutes."]}}